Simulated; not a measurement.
{"conductor": "RuAl (CsCl type)", "boundary": "Σ9 (221)[1-10] symmetric tilt boundary", "disorientation_deg": 38.9, "guest": "N as an interstitial", "series": ["The resistance that guests add to the Σ9 (221)[1-10] symmetric tilt boundary of RuAl (CsCl type)", "The resistance that N adds to conductors' grain boundaries"], "method": "Landauer transmission at zero bias between two semi-infinite perfect crystals, from plane-wave PAW DFT in our DFT code, in r²SCAN, PBEsol and LAK (the meta-GGA of Lebeda, Aschebrock and Kümmel), all on one structure. The junction's potential comes from a slab of 98 atoms, with about 15 Å or more of each crystal, k-points that span 38 Å or more, a Gaussian smearing of 0.1 eV and no search for lower electronic states. Each crystal's potential comes from a bulk run of its own. The plane waves fade out smoothly around 510 eV in r²SCAN, 480 eV in PBEsol and 570 eV in LAK. The conductance per area, G, is averaged over the electrons' energies at 300 K, with the atoms at rest, and is summed over 744 inequivalent k-points in r²SCAN, which the program refined. With G₁ and G₂ the perfect crystals' ballistic conductances, the specific resistance is 1/G − (1/G₁ + 1/G₂)/2, a formula that takes the arriving electrons' directions to be randomised. 1 fΩ m² is 10⁻¹⁵ Ω m². Those sizes and methods are of the cell with 3.75 guests per nm². The clean boundary has the same cutoffs, in its own repeat.", "structure_found_by": "The clean boundary is flat, ordered and at 0 K. 1,009 trials on interatomic potentials, ranked by the learned potential PET-MAD, proposed its forms, at the crystal's own composition. r²SCAN relaxed the best in a periodic bicrystal, whose boundaries are about 12 Å apart, and this is the lowest that ended soundly, or the simplest that ties with it. It was then set between two perfect crystals at r²SCAN's lattice, which were held at the offset of that bicrystal's grains, and r²SCAN relaxed the 19 Å between them again, in a slab with about 7 Å or more of each. At 1.25 guests per nm², a learned potential proposed the guest's sites, r²SCAN relaxed 6 of them, and the lowest sound one was taken. Each denser cell starts from that site in a smaller repeat, with no new search, so it needn't be the lowest form at its coverage, and whether it would form wasn't calculated. Every cell was relaxed as a bicrystal with guests at one of its two boundaries, whose grains could part and slide, and then between perfect crystals as the clean one was. The guests are an ordered array, and not a random one. The dilute guest had no moment over 0.1 μB, so no cell has spin.", "tests": "On 15 ordered grain boundaries in 11 conductors, 25 Å of each crystal in the slab changed the resistance by at most 0.5%. Relaxing a region about 10 Å thicker around each of those boundaries changed its resistance by at most 2%. As a second code, SIESTA with TBtrans repeated 200 of our smaller ordered boundaries in PBEsol, on the same structures and by the same formula. Of those, 95 had a guest, and 183 were drawn at random. It gave no result on 2 more. Our DFT code's whole resistance differed from SIESTA's by a median 1.3%, and by at most 20%. In seven null tests, in which the guest was the host's own atom in a shaken supercell, the resistance came within 1.5% of the clean boundary's, and our margin for a real change is twice that. Without the refined run, what the guests add in the main method moved by a median 0.2% of the clean boundary's resistance, and by at most 3%, in 51 cells of 19 cases. A null test at copper's coherent twin was then 3.6% off, so without that run the margin is 7% at a boundary that reflects under a tenth.", "lab_check": "We found no usable measurement of what a known amount of an impurity adds to a boundary's resistance. On elemental metals' clean boundaries this method missed its lab check, as in earlier studies, since real polycrystals resisted up to several times as much.", "the_dilute_site": {"about": "In r²SCAN, PBEsol and RPBE, on r²SCAN's structures, scaled to each method's lattice, at a fixed length and at 0 K. A negative energy favours the boundary over the guest's lowest such site in the bulk. In 20 tests, twice the area moved such an energy by about 0.04 eV on average (3 to 6% of the mean size), and by 0.2 eV at most. The lab check above isn't of these energies.", "sort": "an added atom", "distance_from_the_boundary's_plane_A": 1.19, "segregation_energy_eV": {"r²SCAN": -0.64, "PBEsol": -0.68, "RPBE": -0.65}}, "by_coverage": [{"guests_per_nm2": 1.25, "guests'_spacing_along_their_rows_and_between_those_A": [8.9, 8.9], "doubts": ["Some of these results are doubtful; see the notes after them."], "results": {"r²SCAN": {"specific_resistance_fOhm_m2": 0.983, "conductance_per_fOhm_m2": 0.5854, "perfect_crystal's_ballistic_conductance_per_fOhm_m2": 1.38, "percent_of_channels_reflected": 57.5, "program's_estimate_of_the_k_sum's_error_in_the_conductance_percent": 0.7}, "PBEsol": {"specific_resistance_fOhm_m2": 0.953, "conductance_per_fOhm_m2": 0.5955, "perfect_crystal's_ballistic_conductance_per_fOhm_m2": 1.38, "percent_of_channels_reflected": 56.8, "program's_estimate_of_the_k_sum's_error_in_the_conductance_percent": 0.8}, "LAK": {"specific_resistance_fOhm_m2": 1.02, "conductance_per_fOhm_m2": 0.571, "perfect_crystal's_ballistic_conductance_per_fOhm_m2": 1.38, "percent_of_channels_reflected": 58.5, "program's_estimate_of_the_k_sum's_error_in_the_conductance_percent": 0.7}}, "clean_boundary's_specific_resistance_fOhm_m2": {"r²SCAN": 0.85, "PBEsol": 0.819, "LAK": 0.901}, "added_resistance_fOhm_m2": {"r²SCAN": 0.133, "PBEsol": 0.134, "LAK": 0.124}, "added_as_percent_of_the_clean": {"r²SCAN": 16, "PBEsol": 16, "LAK": 14}, "agreement": "All 3 methods with a value have it raise the resistance, by 14% to 16%.", "in_r²SCAN": {"guest's_neighbours_within_1.25_times_its_shortest_bonds_A": {"Al": [1.93, 1.99], "Ru": [1.99, 2.02, 2.02]}, "widening_over_the_clean_boundary_A": 0.07, "grains'_slide_from_the_start_A": 0.02, "largest_change_in_a_distance_under_3.5_A_from_the_start_A": 0.03, "guest's_Bader_charge_e": -1.59}, "notes_on_the_results": {"doubts": ["In r²SCAN and PBEsol and LAK this cell or the clean one lacks the second, refined self-consistent run, so their difference is less sure."]}}, {"guests_per_nm2": 3.75, "guests'_spacing_along_their_rows_and_between_those_A": [4.2, 6.3], "doubts": ["Some of these results are doubtful; see the notes after them."], "results": {"r²SCAN": {"specific_resistance_fOhm_m2": 1.34, "conductance_per_fOhm_m2": 0.4852, "perfect_crystal's_ballistic_conductance_per_fOhm_m2": 1.38, "percent_of_channels_reflected": 64.8, "program's_estimate_of_the_k_sum's_error_in_the_conductance_percent": 0.9}, "PBEsol": {"specific_resistance_fOhm_m2": 1.3, "conductance_per_fOhm_m2": 0.4938, "perfect_crystal's_ballistic_conductance_per_fOhm_m2": 1.38, "percent_of_channels_reflected": 64.2, "program's_estimate_of_the_k_sum's_error_in_the_conductance_percent": 0.7}, "LAK": {"specific_resistance_fOhm_m2": 1.39, "conductance_per_fOhm_m2": 0.4733, "perfect_crystal's_ballistic_conductance_per_fOhm_m2": 1.38, "percent_of_channels_reflected": 65.6, "program's_estimate_of_the_k_sum's_error_in_the_conductance_percent": 0.8}}, "clean_boundary's_specific_resistance_fOhm_m2": {"r²SCAN": 0.85, "PBEsol": 0.819, "LAK": 0.901}, "added_resistance_fOhm_m2": {"r²SCAN": 0.486, "PBEsol": 0.481, "LAK": 0.486}, "added_as_percent_of_the_clean": {"r²SCAN": 57, "PBEsol": 59, "LAK": 54}, "agreement": "All 3 methods with a value have it raise the resistance, by 54% to 59%.", "in_r²SCAN": {"guest's_neighbours_within_1.25_times_its_shortest_bonds_A": {"Al": [1.9, 1.95], "Ru": [1.99, 2.11, 2.11]}, "widening_over_the_clean_boundary_A": 0.21, "grains'_slide_from_the_start_A": 0.07, "largest_change_in_a_distance_under_3.5_A_from_the_start_A": 0.17, "guest's_Bader_charge_e": -1.68}, "notes_on_the_results": {"doubts": ["In r²SCAN and PBEsol and LAK this cell or the clean one lacks the second, refined self-consistent run, so their difference is less sure."]}}], "the_boundary": {"about": "In r²SCAN, for the clean boundary in the periodic bicrystal. A bond joins unlike atoms within 3.23 Å. An atom is disturbed if its neighbours lie, as a root mean square, over a tenth of the shortest bond from their places in either grain.", "lattice_constants_A": [2.983, 2.983, 2.983], "energy_J_m2": 1.582, "excess_volume_A3_per_A2": 0.28, "repeat's_area_A2": 26.7, "the_boundary's_plane_is": "a mirror", "disturbed_atoms_per_nm2": 41.2, "net_bonds_missing_per_nm2": 7.5, "shortest_distances_A": {"bicrystal": {"Al–Al": 2.75, "Al–Ru": 2.34, "Ru–Ru": 2.53}, "bulk": {"Al–Al": 2.98, "Al–Ru": 2.58, "Ru–Ru": 2.98}}}, "structure_at_3.75_guests_per_nm2": {"guest's_place_among_the_atoms_between_counted_from_0": 17, "repeat_in_the_plane_A": [[4.2186, 0.0, 0.0], [2.1093, 6.328, 0.0]], "lower_crystal": {"fills_the_heights_below_A": 2.869, "vectors_A": [[4.2186, 0.0, 0.0], [-2.1093, 6.328, 0.0], [0.0, -2.8124, 0.9943]], "atoms_A": [["Ru", 2.109, 0.001, 6.101], ["Al", 2.109, -0.702, 8.587]]}, "atoms_between_A": [["Ru", 4.218, 2.115, 3.114], ["Al", 2.109, 0.708, 3.611], ["Ru", 2.109, 5.629, 4.11], ["Al", 4.218, 4.217, 4.628], ["Ru", 2.109, 2.818, 5.101], ["Al", 4.218, 1.428, 5.606], ["Ru", 2.109, 0.011, 6.086], ["Al", 2.109, 4.919, 6.587], ["Ru", 4.218, 3.528, 7.135], ["Al", 2.109, 2.107, 7.578], ["Ru", 4.219, 0.684, 8.082], ["Al", 4.219, 5.668, 8.556], ["Ru", 2.109, 4.19, 9.163], ["Al", 4.219, 2.715, 9.584], ["Ru", 2.109, 1.414, 10.077], ["Al", 4.219, 0.18, 10.583], ["Ru", 4.219, 4.761, 11.057], ["N", 2.109, 4.681, 11.092], ["Al", 2.11, 0.667, 12.331], ["Ru", 4.219, 2.145, 12.345], ["Al", 2.11, 3.539, 12.678], ["Ru", 4.219, 4.86, 13.705], ["Al", 4.219, 0.117, 14.065], ["Ru", 2.11, 1.482, 14.556], ["Al", 4.219, 2.768, 15.038], ["Ru", 2.11, 4.286, 15.4], ["Al", 4.219, 5.735, 16.11], ["Ru", 4.219, 0.766, 16.557], ["Al", 2.11, 2.197, 17.028], ["Ru", 4.219, 3.584, 17.5], ["Al", 2.11, 4.97, 17.985], ["Ru", 2.11, 0.072, 18.543], ["Al", 4.219, 1.488, 19.019], ["Ru", 2.11, 2.886, 19.509], ["Al", 4.219, 4.279, 19.997], ["Ru", 2.11, 5.69, 20.5], ["Al", 2.11, 0.774, 21.012], ["Ru", 4.219, 2.178, 21.504]], "upper_crystal": {"fills_the_heights_above_A": 21.748, "vectors_A": [[-4.2186, 0.0, 0.0], [2.1093, -6.328, 0.0], [0.0, 2.8124, 0.9943]], "atoms_A": [["Ru", 2.11, 0.065, 18.516], ["Al", 2.11, 0.768, 21.002]]}}, "run_times": ["r²SCAN relaxation between two leads, in our DFT code (65 atoms): 10 s on one H200.", "r²SCAN relaxation of a bicrystal and its third vector, in our DFT code, 2 runs (144 to 145 atoms): 28 to 323 s each on 32 vCPUs (AMD EPYC, Intel Xeon).", "r²SCAN relaxation between two leads, in our DFT code, 2 runs (66 to 196 atoms): 143 to 610 s each on 32 vCPUs (Intel Xeon).", "r²SCAN transmission in our DFT code (292 atoms): 381 s on one H100.", "PBEsol transmission in our DFT code (292 atoms): 403 s on one H100.", "LAK transmission in our DFT code (292 atoms): 426 s on one H100.", "r²SCAN transmission in our DFT code, 2 runs (97 to 98 atoms): 285 to 1,612 s each on 32 vCPUs (AMD EPYC).", "PBEsol transmission in our DFT code, 2 runs (97 to 98 atoms): 625 to 2,070 s each on 32 vCPUs (AMD EPYC 9755, Intel Xeon).", "LAK transmission in our DFT code, 2 runs (97 to 98 atoms): 640 to 4,742 s each on 32 vCPUs (AMD EPYC 9755, Intel Xeon).", "r²SCAN relaxation of a bicrystal and its third vector, in our DFT code, 2 runs (48 to 49 atoms): 36 to 116 s each on 16 vCPUs (Intel Xeon)."]}